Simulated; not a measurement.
{"formula": "Hf3Mn2Zn", "space_group": "P4/mmm", "property": "plasma frequency and Fermi velocity", "method": {"name": "r²SCAN", "program": "The DFT code and BoltzTraP2 26.3.1", "known_error": "In our tests on 28 metals, its plasma frequencies missed the measured ones by 13% in the median and were mostly too high, most of all in the magnets Fe and FeSn, at 1.7 and 2.6 times the measured."}, "notes": ["BoltzTraP2 interpolated the bands from 192 irreducible k-points. The sums over the Fermi surface are at 300 K, without spin–orbit coupling. The plasma frequency is Drude's, unscreened. All electrons are taken to have one mean free path λ, which isn't calculated. Correlations that make electrons heavier are left out.", "These are the figures of the magnetic order that is given, and can change much with that order.", "The remaining notes are on the crystal's structure and ground state.", "r²SCAN can give a metal moments that are too large, or that the real one lacks, and can choose the wrong order.", "r²SCAN's large moments on Mn made several metals' volumes over 5% too large in our tests."], "caution": "The crystal's structure or ground state is in some doubt; see the notes after the results.", "values": {"plasma_frequency_eV": 4.1, "rms_fermi_velocity_1e5_m_per_s": 3.28, "resistivity_times_mean_free_path_1e-16_ohm_m2": 11.0, "lowest_plasma_frequency_eV": 2.23, "highest_plasma_frequency_eV": 4.76, "resistivity_times_mean_free_path_along_best_axis_1e-16_ohm_m2": 8.29, "resistivity_times_mean_free_path_along_worst_axis_1e-16_ohm_m2": 32.8, "spin_polarisation_of_current_percent": 8}, "structure": {"cell": {"a": 3.289, "c": 9.779}, "sites": [["Hf", "1a", 0, 0, 0], ["Hf", "2g", 0, 0, 0.3292], ["Mn", "2h", 0.5, 0.5, 0.1656], ["Zn", "1d", 0.5, 0.5, 0.5]], "relaxed_in": "r²SCAN", "starting_structure": "a calculated one from the Alexandria database"}, "ground_state": {"method": "r²SCAN", "program": "dft", "energy_above_hull_meV_per_atom": 104, "magnetic_order": "ferrimagnetic", "kind_of_order_is_decided_in_this_method": false}, "notes_on_the_results": {"notes": ["The plasma frequency is 4.76 eV in the ab plane and 2.23 along c, with a root mean square of 4.10.", "The resistivity times λ is 8.29 × 10⁻¹⁶ Ω m² in the ab plane and 32.8 along c, with a harmonic mean of 11.0.", "The mean plasma frequency is 3.01 eV for the majority spin and 2.77 eV for the minority spin, which add in squares. In these sums the two spins have 0.25 and 0.80 states per eV and atom, with root-mean-square velocities of 4.94 and 2.54 × 10⁵ m/s. With one relaxation time, the current's spin polarisation is 8%, in favour of the majority spin.", "The remaining notes are on the crystal's structure and ground state.", "The magnetic order is undecided, since the lowest states are too close to rank with confidence."]}, "run_times": {"this_property": ["r²SCAN single point with band energies, 3 runs (6 atoms, 864 k-points, spin-polarised): from 14 s (bands at 84 k-points) to 21 s (bands at 320 k-points) on 16 vCPUs (AMD EPYC), summing to 53 s.", "BoltzTraP2, band interpolation and Boltzmann transport, 2 runs (6 atoms, 12 bands): 6 s (192 irreducible k-points) and 7 s (84 irreducible k-points) on 4 vCPUs (AMD EPYC).", "Together these used 15 vCPU-minutes."]}}